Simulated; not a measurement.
{"formula": "LaCo2AsN", "space_group": "Cmcm", "property": "magnetocrystalline anisotropy and orbital moments", "method": {"name": "r²SCAN with spin–orbit coupling, in the projected form, by second variation, summed by tetrahedra, without the spins' canting", "program": "dft", "known_error": "On 20 ferromagnetic metals in our tests, given their measured structures and orders, it had the measured easy direction for 16 and the anisotropy constant within a factor of two for 10, but another order can reverse its sign. r²SCAN has no unique form for spins that can tilt. On 60 random magnets with small cells, in the DFT code but with smearing, older PAW data and coarser k-meshes, the spin–orbit part in its multicollinear form, which we trust less, differed from the projected form's by a median of 21%, and had the other sign for 6."}, "notes": ["The anisotropy is for 0 K, and includes the dipolar energy. We haven't tested the orbital moments against measurements.", "The remaining notes are on the crystal's structure and ground state.", "r²SCAN can give a metal moments that are too large, or that the real one lacks, and can choose the wrong order.", "r²SCAN puts the magnetic metals Cr, Fe and Co too low in energy beside many of their compounds, so this crystal's energy above the hull may be too high."], "values": {"anisotropy_constant_MJ_per_m3": 0.27, "anisotropy_energy_meV_per_magnetic_atom": 0.061, "easy_axis": "c", "hard_axis": "b", "direction_is_clear_of_the_k_point_error": true, "orbital_moments_μB": {"spins along c": {"Co": 0.091, "N": 0.002}, "spins along a": {"Co": 0.089, "N": 0.002}}}, "structure": {"cell": {"a": 3.768, "b": 11.084, "c": 7.001}, "sites": [["La", "4c", 0, 0.4581, 0.25], ["Co", "8f", 0, 0.1671, 0.0522], ["As", "4c", 0, 0.7306, 0.25], ["N", "4a", 0, 0, 0]], "relaxed_in": "r²SCAN", "starting_structure": "a calculated one from the Materials Project"}, "ground_state": {"method": "r²SCAN", "program": "dft", "energy_above_hull_meV_per_atom": 19, "magnetic_order": "antiferromagnetic"}, "notes_on_the_results": {"notes": ["In the calculated order, spins are parallel out to 2.73 Å, and opposed in all of the Co–Co pairs at 2.77 Å and in none at 3.77 Å. The real crystal's pattern can be another.", "Spin–orbit coupling is added to the collinear state by second variation. In r²SCAN the spin moments within atomic spheres are Co ±1.44, N ±0.23 μB.", "The easiest direction is c. Spins along a cost 0.061 meV per magnetic atom more, and along b, the hardest, 0.164. The barrier between the first two is K = 0.268 MJ/m³, to within about 0.022 from the k-points and how they are summed.", "In meV per magnetic atom, the energy along a less that along c is made of +0.099 from spin–orbit coupling in second variation with smearing, −0.010 from removing the smearing and −0.028 from the dipolar fields between the atoms (without a sample's shape). Half the change in each element's spin–orbit energy is La +0.001, Co +0.124, As −0.024, N −0.002. That splits what two elements cause together equally between them, and would add up to the first part if second order were exact.", "Orbital moments are means over a site's atoms, projected on orthogonalised (Löwdin) atomic orbitals, in second variation, and positive where parallel to the atom's spin.", "The dipolar part is summed over the spin density of the run without spin–orbit coupling. It leaves out each atom's field on itself, taking an atom to be all the points that lie nearest to it. With touching spheres as the atoms, it would be −0.026 meV per magnetic atom, in place of −0.028.", "In its projected form, r²SCAN sees the spin density only along the direction that is being tested, so a tilt of the spins away from that direction has no exchange field. Symmetry lets the spins cant when they lie along some of these directions. The projected form leaves out the energy of that canting, which can exceed the whole anisotropy, and reverse its sign.", "The finest k-mesh has 2,400 points. The directions' energies are summed on it by tetrahedra, which have no smearing but converge more slowly with the k-mesh. The density, the spin and orbital moments and the elements' shares have a Gaussian smearing of 0.1 eV. The PAW data and the cutoff, of 561 eV, are the defaults of the DFT code."]}, "run_times": {"this_property": ["r²SCAN single point (10 atoms, 300 k-points, spin-polarised): 89 s on 4 vCPUs (Intel Xeon).", "NumPy and SciPy, dipolar sum over the spin density: 9 s on 4 vCPUs (Intel Xeon).", "r²SCAN single point with force-theorem magnetic anisotropy, continued from the converged state (10 atoms, 300 k-points, 2,400-point k-mesh for the non-self-consistent bands, spin-polarised): 20 min on 4 vCPUs (Intel Xeon).", "Together these used 88 vCPU-minutes."]}}